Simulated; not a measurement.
{"formula": "CsLiScBr5", "space_group": "C2/c", "property": "refractive index and optical absorption", "method": {"name": "r²SCAN+rVV10 by independent particles, moved to HSE06's gap, without excitons, local fields, phonons or spin–orbit coupling", "program": "dft", "known_error": "In our tests on 54 crystals with direct gaps over 1.2 eV, it missed the refractive index measured below the gap by 3% on average, while Abbe numbers were about a quarter too high, and absorption near the edge was often only half the measured."}, "notes": ["The onsets rest on HSE06's gap, which is too narrow in such halides, and leave out excitons, which lower a real edge and so take back part of that error. In our tests on five, that gap lay from 1.5 eV under the measured edge of absorption to 0.3 above it.", "Coordinates of k are in the reciprocal axes of the conventional cell.", "The remaining notes are on the crystal's structure and ground state.", "The gap of a halide in r²SCAN+rVV10 is typically 25 to 35% too narrow, by our tests."], "caution": "Some of these results are doubtful; see the notes after them.", "values": {"refractive_index_at_long_wavelengths": 1.81, "electronic_permittivity": 3.26, "refractive_index_at_589_nm": 1.85, "refractive_index_at_589_nm_by_polarisation": {"at 24° from c": 1.85, "at 43° from a": 1.86, "along b": 1.86}, "birefringence_at_long_wavelengths": 0.017, "birefringence_at_589_nm": 0.017, "abbe_number": 22, "onset_of_direct_absorption_at_1_per_μm_eV": 4.4, "onset_above_band_gap_eV": 0.13, "onset_of_direct_absorption_at_10_per_μm_eV": 4.63, "direct_absorption_at_589_nm_per_μm": 0, "efficiency_of_an_ideal_solar_cell_0.5_μm_thick_by_direct_absorption_percent": 0.0}, "structure": {"cell": {"a": 8.992, "b": 12.364, "c": 10.008, "beta": 108.79}, "sites": [["Cs", "4e", 0, 0.3508, 0.25], ["Li", "4e", 0, 0.6877, 0.25], ["Sc", "4a", 0, 0, 0], ["Br", "4e", 0, 0.0672, 0.25], ["Br", "8f", 0.1005, 0.1951, 0.5938], ["Br", "8f", 0.2072, 0.426, 0.9454]], "relaxed_in": "r²SCAN+rVV10", "starting_structure": "a calculated one from the Alexandria database"}, "ground_state": {"method": "r²SCAN+rVV10", "program": "dft", "energy_above_hull_meV_per_atom": 67, "magnetic_order": "none"}, "notes_on_the_results": {"notes": ["Every transition is moved up by 0.96 eV, which makes the least direct gap 4.27 eV, as in HSE06. That is also its band gap.", "The transition across r²SCAN+rVV10's least direct gap, at a point near k = (0, 0.16, 0), is weak: its Kane energy 2|p|²/m is 0.05 eV, as a mean over polarisations. The first transition at that point whose mean Kane energy is 1 eV or more lies 0.52 eV higher.", "The polarisations' onsets lie close together: their spread, from where one reaches 1 per μm to where all do, is 0.07 eV.", "Up to 11 eV, the mean ε₂, smoothed by 0.1 eV, has 5 peaks, of which the lowest in energy and the most prominent are 4.6 at 4.9 eV, 2.0 at 6.1 eV, 2.3 at 7.3 eV and 3.5 at 10.1 eV.", "Spin–orbit coupling, which is left out, narrows the least direct gap by 0.14 eV, and may move the onsets by as much."]}, "run_times": {"this_property": ["HSE06 single point with band energies (16 atoms, 12 k-points, bands at 5 k-points): 19 s on 16 vCPUs (Intel Xeon).", "r²SCAN+rVV10 single point with independent-particle optics (16 atoms, 45 k-points, 159 bands, k·p interpolation between the k-points): 55 s on 16 vCPUs (Intel Xeon).", "r²SCAN+rVV10 single point with independent-particle optics (16 atoms, 45 k-points, 1 k-point for the optics, 48 empty bands): 15 s on 16 vCPUs (AMD EPYC).", "Together these used 24 vCPU-minutes."]}}